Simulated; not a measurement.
{"formula": "Ca2PdF6", "space_group": "Cmce", "property": "dielectric response", "method": {"name": "r²SCAN perturbation theory, at 0 K", "program": "dft", "known_error": "In our tests against measurements, in r²SCAN, electronic permittivities under 5, in transition metals' compounds, were typically 10% off (4 crystals), and static ones under 20 were 4% off (85, mostly measured at room temperature)."}, "notes": ["The indices and the reflectance, at normal incidence, hold well below the gap and above the vibrations, and the polarisability is by Clausius and Mossotti's relation. A single permittivity is a mean over directions, and the single index and the reflectance follow from the mean electronic permittivity. The principal indices are listed lowest first, and the birefringence is their spread.", "Tensors have x along a and y in the plane of a and b, and a Born tensor is that of the atom at its site's listed position, with a row for each direction of the field. An element's sites are numbered in the structure's order.", "The listed frequencies are harmonic, at Γ and transverse, with each degenerate set given once. Stability away from Γ wasn't calculated.", "The remaining notes are on the crystal's structure and ground state.", "In our tests on compounds of Rh, Ir, Pd, Pt or Au with oxygen or a halogen, the gap in r²SCAN was typically 30 to 50% narrower than HSE06's, which may itself be too wide."], "values": {"static_permittivity": 6.67, "electronic_permittivity": 2.53, "ionic_permittivity": 4.14, "refractive_index": 1.59, "principal_refractive_indices": [1.573, 1.575, 1.622], "birefringence": 0.049, "reflectance_below_the_gap": 0.052, "electronic_polarisability_Å3_per_formula_unit": 9.76, "static_permittivity_tensor": [[7.11, 0, 0], [0, 6.44, 0], [0, 0, 6.46]], "electronic_permittivity_tensor": [[2.63, 0, 0], [0, 2.48, 0], [0, 0, 2.48]], "born_charges_e": [{"site": "Ca", "mean": 2.5, "tensor": [[2.62, 0, 0], [0, 2.44, 0.2], [0, -0.13, 2.45]]}, {"site": "Pd", "mean": 1.77, "tensor": [[2.21, 0, 0], [0, 1.54, -0.67], [0, -0.67, 1.55]]}, {"site": "F1", "mean": -1.25, "tensor": [[-1.39, 0, 0.06], [0, -1.18, 0], [0.11, 0, -1.18]]}, {"site": "F2", "mean": -1.07, "tensor": [[-1.17, -0.34, 0.35], [-0.37, -1.01, 0.14], [0.38, 0.14, -1.02]]}], "infrared_active_frequencies_cm-1": [106, 113, 128, 128, 161, 197, 204, 214, 219, 228, 238, 239, 241, 292, 296, 299, 312, 332, 501, 503, 538], "permittivity_that_each_adds": [0.07, 0.16, 0.01, 0.01, 0.12, 0.38, 0.53, 0.04, 0.12, 0.21, 0.01, 0.44, 0.05, 0.0, 0.17, 0.52, 0.38, 0.72, 0.07, 0.07, 0.06], "other_optical_frequencies_cm-1": [102, 114, 130, 161, 164, 169, 170, 176, 182, 209, 216, 223, 251, 254, 255, 257, 269, 279, 281, 304, 312, 333, 344, 369, 377, 431, 437, 497, 511, 519], "highest_polar_longitudinal_frequency_cm-1": 576}, "structure": {"cell": {"a": 16.101, "b": 5.49, "c": 5.481}, "sites": [["Ca", "8d", 0.3332, 0, 0], ["Pd", "4a", 0, 0, 0], ["F", "8e", 0.25, 0.2357, 0.25], ["F", "16g", 0.0902, 0.1743, 0.8245]], "relaxed_in": "r²SCAN", "starting_structure": "a guess, made by putting other elements into another crystal's structure, and relaxing or resizing it with learned potentials"}, "ground_state": {"method": "r²SCAN", "program": "dft", "energy_above_hull_meV_per_atom": 10, "magnetic_order": "none"}, "notes_on_the_results": {"notes": ["Of the 4.14 that the ions add to the mean permittivity, 0.72 comes from the vibration at 332 cm⁻¹ (kinetic energy 79% F and 16% Ca), 0.53 from that at 204 cm⁻¹ (56% Ca, 24% Pd and 20% F) and 0.52 from that at 299 cm⁻¹ (61% F and 33% Ca). The lowest vibration that adds 0.1 or more is at 113 cm⁻¹ (47% F, 30% Pd and 23% Ca), and adds 0.16. The polar vibrations' mean frequency, weighted by what each adds and taken over inverse squares, is 232 cm⁻¹. That leaves out those under 113 cm⁻¹, which together add only 0.07.", "The lowest optical vibration's kinetic energy is 83% F and 17% Ca, and the highest one's 76% F and 22% Pd.", "The structure's symmetry forbids piezoelectricity."]}, "run_times": {"this_property": ["r²SCAN DFPT Γ-point phonons, permittivity and Born charges with their ground state (18 atoms, 75 k-points, further k-points of its own for the field's response): 47 s on 16 vCPUs (AMD EPYC)."]}}